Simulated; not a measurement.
{"formula": "V3Ni6Ga", "space_group": "P2_1/m", "property": "Bader charges", "method": {"name": "r²SCAN, with Bader's analysis of the density", "program": "our DFT code", "known_error": "In our tests on over 100 crystals, our DFT code's and VASP's mean charges of an element differed by 0.01 e in the median, and by about 0.3 e at most, in perchlorates, where our DFT code's match a calculation with all the electrons."}, "notes": ["Sites are numbered by element in the order of the structure's list, and are given only where an element's atoms differ by 0.05 e or more.", "A Bader charge is not an oxidation state: in a salt it's usually smaller, and in an alloy it also counts how the atoms share the space.", "Our own script averages the atoms' charges, and gives any maximum of the density on a bond between two like atoms of a non-metal or metalloid to those atoms.", "Electrons between the atoms, as in an electride, count as an atom's unless the density has a maximum there."], "caution": "The crystal's structure or ground state is in some doubt; see the notes after the results.", "structure": {"cell": {"a": 7.997, "b": 3.567, "c": 8.013, "beta": 90.06}, "sites": [["V", "2e", 0.0516, 0.25, 0.401], ["V", "2e", 0.2523, 0.25, 0.0015], ["V", "2e", 0.8493, 0.25, 0.7893], ["Ni", "2e", 0.1478, 0.25, 0.7069], ["Ni", "2e", 0.3584, 0.25, 0.3032], ["Ni", "2e", 0.5514, 0.25, 0.9017], ["Ni", "2e", 0.6565, 0.25, 0.1858], ["Ni", "2e", 0.7424, 0.25, 0.4908], ["Ni", "2e", 0.9517, 0.25, 0.097], ["Ga", "2e", 0.4421, 0.25, 0.618]], "relaxed_in": "r²SCAN", "starting_structure": "a calculated one from the Alexandria database"}, "values": {"mean_charges_e": {"V": 0.88, "Ni": -0.5, "Ga": 0.33}, "charges_of_unlike_sites_e": {"V1": 0.81, "V2": 1.01, "V3": 0.82, "Ni1": -0.56, "Ni2": -0.51, "Ni3": -0.44, "Ni4": -0.28, "Ni5": -0.51, "Ni6": -0.67}, "mean_basin_volumes_Å3": {"V": 9.9, "Ni": 12.2, "Ga": 11.6}}, "ground_state": {"method": "r²SCAN", "program": "our DFT code", "energy_above_hull_meV_per_atom": 41, "magnetic_order": "antiferromagnetic"}, "notes_on_the_results": {"notes": ["The remaining notes are on the crystal's structure and ground state.", "DFT often gives a metal weak moments that the real one lacks, so this one's may not be real."]}, "run_times": {"this_property": ["Our DFT code, r²SCAN single point with Bader charges (40 atoms, 192 k-points, spin-polarised): 5.1 min on 16 vCPUs (AMD EPYC)."]}}